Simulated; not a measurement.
{"formula": "La2Pd5Sn3", "space_group": "Ibam", "property": "relaxed structure and formation energy", "method": {"name": "r²SCAN", "program": "dft", "known_error": "On alloys and other crystals with few anions or none in our tests, it missed measured formation enthalpies by 0.05 eV per atom and volumes by 1.5% on average. Its competing phases and elements may have used any of our builds. Put on one zero, their energies agreed within 0.13 meV per atom in nine of ten, but about one magnetic run in fifty ended in another state."}, "notes": ["A learned potential took the relaxation's first steps, and DFT finished it. No distortion of lower symmetry was looked for, except any that an order of spins or orbitals brings, so the crystal may be unstable against one.", "The values with spin–orbit coupling rest on a further run, with no atom moved. All the others leave it out.", "The hull is built from a list of measured and predicted phases of these elements, in the same method. Most of those were relaxed by a learned potential and then loosely by DFT, which in a few left the potential's cell as it was.", "In our tests the cohesive energies of 22 transition metals missed by 0.4 eV per atom on average, and a compound carries its elements' errors in proportion.", "The states at the Fermi level are averaged over about 0.1 eV.", "A label such as Pd1 counts that element's sites, in the structure's order.", "The formation energy is relative to double hcp La, fcc Pd (ferromagnetic in r²SCAN, unlike the real metal; the moments lower that metal by about 10 meV per Pd atom) and grey Sn.", "Our list of phases has no other structure of this formula, so none was compared.", "r²SCAN puts grey tin, the reference for Sn, about 0.1 eV per atom too far below white tin, the metal (against the real difference in Mehl et al., arXiv:2010.07168). So a metal's formation energy can be about 0.1 eV too high for each Sn atom, as our fit to measured intermetallics also finds, with a wide scatter. That changes its energy above the hull only where elemental Sn is a competing phase."], "values": {"formation_energy_eV_per_atom": -0.795, "energy_above_hull_meV_per_atom": 53, "cohesive_energy_eV_per_atom": 4.61, "band_gap_eV": 0.0, "states_at_fermi_level_per_eV_per_atom": 0.68, "unenhanced_sommerfeld_coefficient_mJ_per_K2_per_mol_of_atoms": 1.6, "density_g_per_cm3": 8.82, "volume_Å3_per_atom": 21.95, "magnetic_order": "none", "formation_energy_with_spin_orbit_eV_per_atom": -0.791, "band_gap_with_spin_orbit_eV": 0.0, "states_at_fermi_level_with_spin_orbit_per_eV_per_atom": 0.68, "dimensions_of_bonding": 3, "is_polar": false, "nearest_neighbours_Å": {"Pd–Sn": 2.59, "La–Pd": 3.13}, "neighbours": {"La": "10 Pd at 3.13 to 3.57 Å and 3 Sn (1 at 3.42 and 2 at 3.47 Å) [4 more Sn at 3.67 to 3.73 Å]", "Pd1": "4 Sn at 2.65 Å, 2 Pd at 3.17 Å and 4 La at 3.40 Å", "Pd2": "3 Sn (2 at 2.63 and 1 at 2.72 Å), 4 Pd (2 at 2.81 and 2 at 3.17 Å) and 4 La (2 at 3.54 and 2 at 3.57 Å)", "Pd3": "3 Sn (1 at 2.59 and 2 at 2.75 Å), 2 Pd at 2.81 Å and 4 La (1 at 3.13, 2 at 3.38 and 1 at 3.46 Å)", "Sn1": "6 Pd (2 at 2.72 and 4 at 2.75 Å) and 2 Sn at 3.17 Å", "Sn2": "5 Pd (1 at 2.59, 2 at 2.63 and 2 at 2.65 Å) and 3 La (1 at 3.42 and 2 at 3.47 Å) [2 more La at 3.67 to 3.70 Å]"}, "lowest_mixture_of_other_formulas": [{"formula": "LaPd3Sn2", "space_group": "Pnma", "share_of_atoms": 0.6, "formation_energy_eV_per_atom": -0.813, "structure_is_by_analogy": true}, {"formula": "LaPd2Sn", "space_group": "Pnma", "share_of_atoms": 0.4, "formation_energy_eV_per_atom": -0.9, "structure_is_from": "Alexandria"}], "energy_above_that_mixture_meV_per_atom": 53}, "structure": {"cell": {"a": 11.008, "b": 12.595, "c": 6.333}, "sites": [["La", "8j", 0.2303, 0.1283, 0], ["Pd", "4a", 0, 0, 0.25], ["Pd", "8g", 0, 0.284, 0.25], ["Pd", "8j", 0.1667, 0.397, 0], ["Sn", "4b", 0.5, 0, 0.25], ["Sn", "8j", 0.1022, 0.8566, 0]], "relaxed_in": "r²SCAN", "before_relaxation": {"source": "a calculated one from the Alexandria database", "space_group": "Ibam", "cell": {"a": 11.425, "b": 12.285, "c": 6.365}, "sites": [["La", "8j", 0.2266, 0.1284, 0], ["Pd", "4a", 0, 0, 0.25], ["Pd", "8g", 0, 0.2783, 0.25], ["Pd", "8j", 0.1637, 0.3959, 0], ["Sn", "4b", 0.5, 0, 0.25], ["Sn", "8j", 0.1105, 0.8598, 0]]}}, "notes_on_the_results": {"notes": ["The relaxed crystal is itself among the listed phases, one from Alexandria.", "No lower state came from starting with parallel or opposed spins."]}, "run_times": {"relaxation_and_ground_state": ["The learned potential PET-MAD, first guess at the structure, which DFT may not use (20 atoms): 20 s on 4 vCPUs (AMD EPYC).", "r²SCAN single point, 2 runs (20 atoms): 44 s (96 k-points, light settings) and 50 s (24 k-points, spin-polarised) on 4 vCPUs (Intel Xeon).", "r²SCAN single point, 9 runs: from 13 s (20 atoms, 96 k-points, spin-polarised, light settings) to 72 s (40 atoms, 48 k-points, spin-polarised, light settings) on 16 vCPUs, summing to 5.7 min.", "r²SCAN relaxation (20 atoms, 96 k-points, 7 steps): 23 s on 16 vCPUs (AMD EPYC).", "r²SCAN single point with band energies (20 atoms, 96 k-points, bands at 117 k-points): 52 s on 16 vCPUs (Intel Xeon).", "r²SCAN single point with density of states (20 atoms, 45 k-points, 360-point k-mesh for the density of states): 28 s on 16 vCPUs (Intel Xeon).", "r²SCAN+SOC single point with density of states (20 atoms, 45 k-points, 360-point k-mesh for the density of states): 85 s on 16 vCPUs (Intel Xeon).", "Together these used 2.5 vCPU-hours."]}}